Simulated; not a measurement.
{"formula": "Y2SiO5", "space_group": "C2/c", "property": "Raman spectrum", "method": {"name": "harmonic modes at Γ, from force constants, Born charges and Raman tensors by perturbation theory in r²SCAN, with Placzek's formula for a powder's areas at 532 nm and 300 K, off resonance", "program": "The DFT code, with our own scripts for the modes, their symmetries and their areas", "known_error": "In our tests on 40 insulators, half of 110 measured Raman lines were met within 1.4%, and nine in ten within 7%; the line of largest area was the one that is measured strongest in 8 of 10 crystals (whose spectra we took from memory), and no efficiency was set against a measured one."}, "notes": ["Strongest means of largest area. Widths aren't calculated, and a narrow line may stand taller.", "Only a few kinds of bond are examined in naming a mode's motion, so it may also stretch others.", "The remaining notes are on the crystal's structure and ground state.", "The gap in r²SCAN is typically 20 to 30% too narrow, by our tests."], "caution": "Some of these results are doubtful; see the notes after them.", "structure": {"cell": {"a": 14.431, "b": 6.739, "c": 10.426, "beta": 122.2}, "sites": [["Y", "8f", 0.0367, 0.2446, 0.4653], ["Y", "8f", 0.1416, 0.1234, 0.8352], ["Si", "8f", 0.1814, 0.4094, 0.3075], ["O", "8f", 0.0178, 0.0954, 0.8974], ["O", "8f", 0.0898, 0.4978, 0.1415], ["O", "8f", 0.1191, 0.2133, 0.3206], ["O", "8f", 0.2036, 0.1466, 0.6751], ["O", "8f", 0.2005, 0.4319, 0.9371]], "relaxed_in": "r²SCAN", "starting_structure": "a measured one from the Crystallography Open Database"}, "values": {"lines_allowed_by_symmetry": 48, "strongest_line_cm-1": 92, "strongest_line_percent_of_area": 13, "strongest_line_efficiency_1e-9_per_cm_per_sr": 26, "total_efficiency_1e-9_per_cm_per_sr": 210, "lines": [{"frequency_cm-1": 88, "symmetry": "Bg", "area_percent_of_strongest": 10, "kinetic_energy_and_motion": "Y 72%, O 24%"}, {"frequency_cm-1": 92, "symmetry": "Ag", "area_percent_of_strongest": 100, "kinetic_energy_and_motion": "Y 53%, O 41%"}, {"frequency_cm-1": 109, "symmetry": "Bg", "area_percent_of_strongest": 2, "kinetic_energy_and_motion": "Y 70%, O 26%"}, {"frequency_cm-1": 124, "symmetry": "Ag", "area_percent_of_strongest": 36, "kinetic_energy_and_motion": "Y 69%, O 25%"}, {"frequency_cm-1": 135, "symmetry": "Ag", "area_percent_of_strongest": 9, "kinetic_energy_and_motion": "O 44%, Y 43%"}, {"frequency_cm-1": 148, "symmetry": "Bg", "area_percent_of_strongest": 12, "kinetic_energy_and_motion": "O 73%, Y 22%; turns SiO₄ groups"}, {"frequency_cm-1": 160, "symmetry": "Bg", "area_percent_of_strongest": 10, "kinetic_energy_and_motion": "Y 69%, O 19%"}, {"frequency_cm-1": 163, "symmetry": "Bg", "area_percent_of_strongest": 1, "kinetic_energy_and_motion": "Y 78%, O 18%"}, {"frequency_cm-1": 180, "symmetry": "Ag", "area_percent_of_strongest": 17, "kinetic_energy_and_motion": "Y 79%, O 16%"}, {"frequency_cm-1": 186, "symmetry": "Ag", "area_percent_of_strongest": 3, "kinetic_energy_and_motion": "Y 81%, O 16%"}, {"frequency_cm-1": 189, "symmetry": "Ag", "area_percent_of_strongest": 5, "kinetic_energy_and_motion": "Y 70%, O 21%"}, {"frequency_cm-1": 197, "symmetry": "Bg", "area_percent_of_strongest": 3, "kinetic_energy_and_motion": "Y 61%, O 33%"}, {"frequency_cm-1": 199, "symmetry": "Bg", "area_percent_of_strongest": 5, "kinetic_energy_and_motion": "O 55%, Y 42%"}, {"frequency_cm-1": 207, "symmetry": "Bg", "area_percent_of_strongest": 3, "kinetic_energy_and_motion": "O 65%, Y 31%"}, {"frequency_cm-1": 221, "symmetry": "Ag", "area_percent_of_strongest": 8, "kinetic_energy_and_motion": "O 80%, Y 17%; turns SiO₄ groups"}, {"frequency_cm-1": 227, "symmetry": "Ag", "area_percent_of_strongest": 23, "kinetic_energy_and_motion": "O 70%, Y 21%"}, {"frequency_cm-1": 246, "symmetry": "Ag", "area_percent_of_strongest": 16, "kinetic_energy_and_motion": "Y 51%, O 41%"}, {"frequency_cm-1": 253, "symmetry": "Bg", "area_percent_of_strongest": 11, "kinetic_energy_and_motion": "Y 59%, O 32%"}, {"frequency_cm-1": 272, "symmetry": "Bg", "area_percent_of_strongest": 11, "kinetic_energy_and_motion": "O 45%, Y 36%, Si 19%"}, {"frequency_cm-1": 283, "symmetry": "Ag", "area_percent_of_strongest": 30, "kinetic_energy_and_motion": "Y 64%, O 31%"}, {"frequency_cm-1": 302, "symmetry": "Bg", "area_percent_of_strongest": 6, "kinetic_energy_and_motion": "O 72%, Si 16%; shifts SiO₄ groups"}, {"frequency_cm-1": 314, "symmetry": "Ag", "area_percent_of_strongest": 7, "kinetic_energy_and_motion": "O 64%, Y 19%, Si 17%; stretches Y–O"}, {"frequency_cm-1": 319, "symmetry": "Bg", "area_percent_of_strongest": 25, "kinetic_energy_and_motion": "O 67%, Y 22%; stretches Y–O"}, {"frequency_cm-1": 332, "symmetry": "Ag", "area_percent_of_strongest": 19, "kinetic_energy_and_motion": "O 78%; turns SiO₄ groups"}, {"frequency_cm-1": 347, "symmetry": "Bg", "area_percent_of_strongest": 37, "kinetic_energy_and_motion": "O 94%; stretches Y–O"}, {"frequency_cm-1": 362, "symmetry": "Ag", "area_percent_of_strongest": 25, "kinetic_energy_and_motion": "O 95%; stretches Y–O"}, {"frequency_cm-1": 372, "symmetry": "Bg", "area_percent_of_strongest": 4, "kinetic_energy_and_motion": "O 89%; stretches Y–O"}, {"frequency_cm-1": 390, "symmetry": "Ag", "area_percent_of_strongest": 68, "kinetic_energy_and_motion": "O 97%; stretches Y–O"}, {"frequency_cm-1": 399, "symmetry": "Ag", "area_percent_of_strongest": 41, "kinetic_energy_and_motion": "O 96%; bends SiO₄ groups"}, {"frequency_cm-1": 402, "symmetry": "Bg", "area_percent_of_strongest": 34, "kinetic_energy_and_motion": "O 94%; bends SiO₄ groups"}, {"frequency_cm-1": 420, "symmetry": "Ag", "area_percent_of_strongest": 9, "kinetic_energy_and_motion": "O 85%; bends SiO₄ groups"}, {"frequency_cm-1": 430, "symmetry": "Bg", "area_percent_of_strongest": 2, "kinetic_energy_and_motion": "O 90%; stretches Y–O"}, {"frequency_cm-1": 511, "symmetry": "Bg", "area_percent_of_strongest": 5, "kinetic_energy_and_motion": "O 76%, Si 21%; bends SiO₄ groups"}, {"frequency_cm-1": 521, "symmetry": "Ag", "area_percent_of_strongest": 3, "kinetic_energy_and_motion": "O 73%, Si 25%; bends SiO₄ groups"}, {"frequency_cm-1": 528, "symmetry": "Ag", "area_percent_of_strongest": 25, "kinetic_energy_and_motion": "O 82%, Si 17%; bends SiO₄ groups"}, {"frequency_cm-1": 546, "symmetry": "Bg", "area_percent_of_strongest": 2, "kinetic_energy_and_motion": "O 75%, Si 23%; bends SiO₄ groups"}, {"frequency_cm-1": 552, "symmetry": "Bg", "area_percent_of_strongest": 8, "kinetic_energy_and_motion": "O 86%; stretches Y–O"}, {"frequency_cm-1": 555, "symmetry": "Ag", "area_percent_of_strongest": 6, "kinetic_energy_and_motion": "O 75%, Si 23%; bends SiO₄ groups"}, {"frequency_cm-1": 573, "symmetry": "Bg", "area_percent_of_strongest": 5, "kinetic_energy_and_motion": "O 85%; bends SiO₄ groups"}, {"frequency_cm-1": 590, "symmetry": "Ag", "area_percent_of_strongest": 9, "kinetic_energy_and_motion": "O 92%; stretches Y–O"}, {"frequency_cm-1": 872, "symmetry": "Bg", "area_percent_of_strongest": "<1", "kinetic_energy_and_motion": "O 84%, Si 16%; stretches Si–O"}, {"frequency_cm-1": 882, "symmetry": "Ag", "area_percent_of_strongest": 59, "kinetic_energy_and_motion": "O 89%; stretches Si–O"}, {"frequency_cm-1": 900, "symmetry": "Bg", "area_percent_of_strongest": "<1", "kinetic_energy_and_motion": "O 76%, Si 23%; stretches Si–O"}, {"frequency_cm-1": 902, "symmetry": "Ag", "area_percent_of_strongest": 42, "kinetic_energy_and_motion": "O 72%, Si 28%; stretches Si–O antisymmetrically"}, {"frequency_cm-1": 942, "symmetry": "Ag", "area_percent_of_strongest": 5, "kinetic_energy_and_motion": "O 60%, Si 40%; stretches Si–O antisymmetrically"}, {"frequency_cm-1": 956, "symmetry": "Ag", "area_percent_of_strongest": 26, "kinetic_energy_and_motion": "O 58%, Si 42%; stretches Si–O antisymmetrically"}, {"frequency_cm-1": 969, "symmetry": "Bg", "area_percent_of_strongest": 4, "kinetic_energy_and_motion": "O 59%, Si 40%; stretches Si–O antisymmetrically"}, {"frequency_cm-1": 994, "symmetry": "Bg", "area_percent_of_strongest": 6, "kinetic_energy_and_motion": "O 59%, Si 40%; stretches Si–O antisymmetrically"}], "optical_modes_by_where_symmetry_allows_them": {"Raman": "24Ag + 24Bg", "infrared": "23Au + 22Bu"}, "mean_electronic_permittivity": 3.3}, "measured": ["Measured: electronic permittivity 3.11 (least principal value, infrared generalized ellipsometry).", "Measured: electronic permittivity 3.12 (middle principal value, infrared generalized ellipsometry).", "Measured: electronic permittivity 3.16 (greatest principal value, infrared generalized ellipsometry)."], "ground_state": {"method": "r²SCAN", "program": "dft", "energy_above_hull_meV_per_atom": 0, "magnetic_order": "none"}, "notes_on_the_results": {"notes": ["The line at 390 cm⁻¹ is 68% as strong as the strongest, so the calculation's error could make them change places.", "In the vibration at 92 cm⁻¹, with the largest move of an atom taken as 0.1 Å, the first-order changes of length include −0.02 to +0.02 Å for Y–O (2.21 to 2.62 Å long, and changing most at 2.31).", "A separate calculation of its harmonic spectrum, by frozen waves, found no imaginary mode at its own wavevectors."]}, "run_times": {"this_property": ["r²SCAN DFPT Γ-point phonons, permittivity and Born charges with their ground state (32 atoms, 30 k-points, further k-points of its own for the field's response): 86 s on 16 vCPUs (AMD EPYC).", "r²SCAN DFPT Raman tensors and χ⁽²⁾ with their ground state (32 atoms, 18 k-points, further k-points of its own for the field's response): 1.8 min on 16 vCPUs (AMD EPYC).", "Together these used 52 vCPU-minutes."]}}